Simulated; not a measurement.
{"formula": "TiIrO4", "space_group": "Cmmm", "property": "orbital make-up of the electronic states", "method": {"name": "r²SCAN, with Löwdin's projections of the states", "program": "our DFT code", "known_error": "In our tests on 61 crystals, our DFT code and VASP agreed within 0.05 eV on a centre and 1 point on a share nine times in ten, but another choice of orbitals often changes a share by 10 to 60% of itself, and typically moves a centre by 0.1 eV, or by 0.3 for an early metal's d and 0.7 for a metal's p."}, "notes": ["Our DFT code projects the states on free atoms' orbitals, made orthogonal by Löwdin's method, and our own script averages over energy, so counts and shares are approximate.", "A shell's centre is the mean energy of the middle 80% of its filled states, over all its element's atoms, and its marks are the means around their 10% and 90% points. Its count includes its share of the bonds, so a formally empty shell has one too.", "What a shell has below the lowest energy that is counted, as in the 2s bands of N, O and F, is left out, so its count can be short.", "Energies are from the Fermi level, and states are counted down to −12 eV. A shell may have gaps between its marks, so its centre is a mean and needn't be a level. Weight in a distant band can pull a mark far out, and the centre too.", "Densities of states are of both spins, and are converged to about 5%, except beside narrow peaks and in dips. Those at the Fermi level are averaged over about 0.1 eV, so beside a steep edge they take in its tail.", "The rest of the states lies in shells that aren't named, such as most elements' outer s, or in no orbital, as between the atoms. Most metals' empty p shells aren't projected on, so their neighbours' counts and shares take in part of that weight.", "These states are calculated without spin–orbit coupling, which would split Ir 5d."], "structure": {"cell": {"a": 6.424, "b": 6.46, "c": 3.064}, "sites": [["Ti", "2a", 0, 0, 0], ["Ir", "2c", 0.5, 0, 0.5], ["O", "4h", 0.1927, 0, 0.5], ["O", "4i", 0, 0.3055, 0]], "relaxed_in": "r²SCAN", "starting_structure": "a calculated one from the Open Quantum Materials Database"}, "values": {"filled_shells": {"Ti 3d": {"electrons_per_atom": 1.9, "centre_eV": -4.62, "lower_mark_eV": -7.3, "upper_mark_eV": -0.8}, "Ir 5d": {"electrons_per_atom": 6.7, "centre_eV": -3.42, "lower_mark_eV": -7.4, "upper_mark_eV": -0.5}, "O 2p": {"electrons_per_atom": 4.9, "centre_eV": -4.71, "lower_mark_eV": -7.3, "upper_mark_eV": -2.1}}, "states_at_the_fermi_level_per_eV_per_atom": 0.38, "mean_states_per_eV_per_atom_in_ranges_from_the_fermi_level": {"−1.5 to 0 eV": 0.55, "−0.3 to 0 eV": 0.42, "0 to 0.3 eV": 0.34, "0 to 1.5 eV": 0.19}, "shares_at_the_fermi_level_percent": {"Ir 5d": 52, "O 2p": 39, "Ti 3d": 7, "the rest": 1}, "states_at_the_fermi_level_per_eV_per_atom_of_its_element": {"Ti 3d": 0.17, "Ir 5d": 1.19, "O 2p": 0.22}}, "ground_state": {"method": "r²SCAN", "program": "our DFT code", "energy_above_hull_meV_per_atom": 72, "magnetic_order": "none"}, "notes_on_the_results": {"notes": ["Within 1.5 eV of the Fermi level the density of states, per eV and atom and averaged over about 0.1 eV, is highest (0.97) at −0.85 eV. It stays above half of that from −1.18 to −0.48 eV. Within 1.5 eV of the Fermi level it is lowest (0.071) at +0.80 eV."]}, "run_times": {"this_property": ["Our DFT code, r²SCAN single point with density of states (6 atoms, 768 k-points, 4,725-point k-mesh for the density of states, spin-polarised): 26 s on 16 vCPUs (AMD EPYC)."]}}